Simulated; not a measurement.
{"formula": "Ca2BiO2(AsO4)", "space_group": "Cmc2_1", "property": "large polarons", "method": {"name": "r²SCAN, by Fröhlich's model and Feynman's solution of it, from the band masses, the Born charges and the vibrations at Γ", "program": "dft", "known_error": "In our tests on six simple semiconductors and halides, the electrons' coupling lay within 20% of the value that follows from measurements in five (listed by Devreese, arXiv:cond-mat/0004497) and was half of it in CuCl (whose measured phonon we took from memory), and holes, edges of d or f bands and compounds of Pb, Bi or Po weren't tested."}, "notes": ["Spin–orbit coupling is left out. Where an edge is made of the levels of Bi or As, other than s levels, it can change that carrier's mass severalfold, and the other values change with the mass.", "Masses are in electron masses, at the polar phonons' energy from each band edge, and α is the Fröhlich coupling. The model leaves out short-range forces, which can trap a carrier whatever its α.", "Here k is in the reciprocal vectors of the cell that is given.", "The remaining notes are on the crystal's structure and ground state.", "With spin–orbit coupling a gap in r²SCAN is usually too narrow, so it needn't be nearer the real one than the gap without."], "values": {"electron_frohlich_coupling": 3.4, "electron_polaron_binding_meV": 192, "electron_polaron_mass_m_e": null, "hole_frohlich_coupling": 9.22, "hole_polaron_binding_meV": null, "hole_polaron_mass_m_e": null, "mean_longitudinal_polar_phonon_meV": 54}, "structure": {"cell": {"a": 8.873, "b": 11.927, "c": 5.552}, "sites": [["Ca", "8b", 0.1973, 0.106, 0], ["Bi", "4a", 0, 0.4099, 0.0095], ["As", "4a", 0, 0.1821, 0.4561], ["O", "4a", 0, 0.0523, 0.3272], ["O", "4a", 0, 0.1822, 0.7599], ["O", "8b", 0.1523, 0.4977, 0.7497], ["O", "8b", 0.1565, 0.2447, 0.3439]], "relaxed_in": "r²SCAN", "starting_structure": "a measured one from the Crystallography Open Database"}, "ground_state": {"method": "r²SCAN", "program": "dft", "energy_above_hull_meV_per_atom": 0, "magnetic_order": "none"}, "notes_on_the_results": {"notes": ["ε∞ is 3.54 and ε₀ is 11.7, and 1/ε∞ − 1/ε₀, as a mean over directions, is 0.197. The longitudinal polar modes that screen most lie between 24 and 104 meV. One mean stands for them only roughly.", "Electrons, at the zone-boundary point k = (0.5, 0.5, 0): the conductivity mass is 0.91, and α uses ⟨√m⟩² = 1.1. Summed over the polar modes, α is 3.40, and with a mean phonon of 54 meV the length √(ħ/2mω) is 8.1 Å. The polaron is bound by 192 meV, and its mass is 2.5. With the band's anisotropy, the coupling adds to the polaron's mass, to first order, as α = 4.43 would in a round band. By direction and band, the masses run from about 0.49 to 17 or more, so one mass stands for them only roughly. The band is no ellipsoid, and by a rough estimate its warping could change the polaron's mass by over a fifth. So the polaron's mass counts as no value.", "Holes, at the zone-boundary point k = (0, 1, 0): the conductivity mass is 9.1, and α uses ⟨√m⟩² = 8.2. Summed over the polar modes, α is 9.22, and with a mean phonon of 55 meV the length √(ħ/2mω) is 2.9 Å. The polaron is bound by 650 meV, and its mass is 790. With the band's anisotropy, the coupling adds to the polaron's mass, to first order, as α = 10.37 would in a round band. By direction and band, the masses run from about 3.9 to 15 or more, so one mass stands for them only roughly. The polaron's binding and mass count as no value, since so strongly coupled a carrier may well trap itself and hop, which a large polaron's model doesn't describe. Many carriers would lie further from the edge than the band was followed, so the conductivity mass and the polaron's mass are rough.", "Each band within 0.12 eV of an edge is calculated out to 0.4 Å⁻¹ from it, and interpolated smoothly between the calculated directions. The conductivity mass is from the carriers' mean squared speed in those bands, by Boltzmann's weights. Their kT is set to two fifths of the phonons' energy, so that a parabolic band's current would be carried at that energy.", "For the coupling and the range of masses, a band is taken as a parabola in each direction, which understates α and the polaron's mass where it flattens further out. Where it doesn't reach the phonons' energy, the parabola is fitted where it comes nearest to that, and is rough. In the coupling, a split-off band counts by its Boltzmann factor at 300 K, or is left out if it's over 0.04 eV away and flat in some direction. A polaron's mass is the conductivity mass times the factor that Feynman's whole solution gives for the ellipsoid that best fits its band.", "The remaining notes are on the crystal's structure and ground state.", "Without spin–orbit coupling, a wide gap in r²SCAN of an oxide of Bi is typically within about 10% of the measured edge of absorption."]}, "run_times": {"this_property": ["r²SCAN DFPT Γ-point phonons, permittivity and Born charges with their ground state (20 atoms, 36 k-points, 96-point k-mesh for the field's response in a reduced basis): 7.4 min on 16 vCPUs (AMD EPYC).", "r²SCAN single point with band energies, 2 runs (20 atoms, 36 k-points): 13 s (bands at 56 k-points) and 20 s (bands at 91 k-points) on 16 vCPUs (AMD EPYC).", "r²SCAN single point with band energies (20 atoms, 36 k-points, bands at 169 k-points): 3.1 min on 4 vCPUs (Intel Xeon).", "Together these used 2.3 vCPU-hours."]}}